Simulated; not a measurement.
{"material": "HfO2, as a (101) film at -2% biaxial strain", "series": ["HfO2, in a cell of 32 formula units, as a film at -2% strain: the film's plane changes", "Fluorite oxides, in a cell of 32 formula units, as a (101) film at -2% strain: the host changes", "HfO2, in a cell of 32 formula units, as a (101) film: the strain changes"], "method": "Plane-wave PAW DFT in our DFT code, with static nuclei, in a neutral periodic cell of 32 formula units, Hf32O64. Structures were searched with the learned potential PET-MAD, which also proposed the steps, and relaxed on r²SCAN+rVV10's forces at the k-point (¼, ¼, ¼). Values in r²SCAN, PBEsol and LDA are each relaxed again in that functional, on its own lattice, and HSE06's are single points on the r²SCAN+rVV10 structures. Energies, gaps and charges are taken on four k-points that include Γ, after a search for lower electronic states, which also tries spin in the main method, and in the others if the gap is narrow. A gap is between the last filled and the first empty level there, a defect's included. The smooth cutoff is centred at 570 eV, or 510 eV in HSE06. The film is a bulk cell with no surfaces, whose plane is held at this strain from the same composition's stress-free polar phase (positive is tensile). It can stretch and shear out of that plane. The polar phase's long axis is a, its polar and spacer layers alternate along b, and its polar axis is c. Space groups are those of the pure oxides. The starting state was tested for a plateau by relaxing its atoms further, towards 0.001 eV/Å, and then its cell if they moved, and any fall of over 0.5 meV per formula unit was kept. The reversed states and any minimum on a route weren't tested so. Coordinations are Hoppe's effective ones, with their weighted bond lengths. Uniform reversal is a climbing elastic band on which the rows of anions along c are held in step, as is the ions' net shift along a and b. The atoms are otherwise free. A barrier is its top over the starting state. That top wasn't tested for a second unstable direction, so a lower way may lie beside it. The polarisation is half the charge that a reversal moves along c, by Berry phases. Those phases, and the images' and the reversed state's energies, are at (¼, ¼, ¼). The steepest slope is the field along c at which the band's own path would run downhill throughout. Nothing is relaxed in a field, so it only estimates the intrinsic coercive field. Real films switch by nuclei and moving walls, at lower fields. The free path holds no atoms, and its barrier depends on the cell's size. It was searched with PET-MAD, on which its way between the saddles rests. The other methods have only the saddle that is highest in the main one.", "known_errors": ["The checks against measurements give mean differences, for r²SCAN+rVV10 unless another method is named. Our marks were set beforehand. A value's is in brackets, and changes between compositions or stresses have to be within 50% of their size, with 80% going the right way.", "The polarisation by the tetragonal route, against spontaneous ones inferred from Y-doped HfO2 films: 12% off on 3 values (mark 20%). This met our marks.", "That polarisation, against √3 times the remanent one of (111) HfO2 films with Ce, Y or Zr: 2.1 times as large on 5 values (mark 20%); the changes are 46% off; 2 of 2 go the right way. This missed our marks. A remanent value counts only the part of a film that is polar and switches.", "The steepest slope of a uniform reversal's energy against its polarisation, on the route where it's least, against the coercive fields along c of (111) HfO2 films with Ce, Y or Zr: 7.7 times as large on 5 values (mark 50%). This missed our marks. Films switch by nuclei and moving walls.", "Barriers have no measured values. Other dopants weren't checked, nor the effects of vacancies or strain.", "VASP's r²SCAN+rVV10 differs by 4% on 22 barriers (of 74 meV per formula unit on average).", "In undoped crystals, on 24 barriers (of 106 meV per formula unit on average), the differences from the RPA are 5% for r²SCAN+rVV10, 7% for r²SCAN, 5% for PBEsol, 9% for LDA and 12% for HSE06.", "The free path is searched twice, the second time harder, and the lower sound one is kept. ", "Our DFT code warns that the Berry phases' mesh is coarse, but 2×2×4 k-points changed 15 polarisations by 0.3% at most.", "Another quasi-random arrangement of the dopants changed 48 uniform barriers by 11% on average, and 37 meV per formula unit at most."], "doubts": ["Some of these results are doubtful; see the notes after them."], "starting_state": {"r²SCAN+rVV10": {"a_b_c_A": [5.229, 4.918, 5.036], "angles_deg": [90.0, 87.8, 90.0], "volume_per_cation_site_A3": 32.35, "by_element": {"Hf": {"coordination": 6.8, "bond_A": 2.117, "bader_charge_e": 2.73}, "O": {"coordination": 3.4, "bond_A": 2.116, "bader_charge_e": -1.36}}, "mean_anion_shifts_from_fluorite_A": {"tetragonal_along_a": 0.352, "polar_along_c": 0.299, "antipolar_along_c": 0.303}, "mean_stress_in_the_plane_GPa": -8.8}, "gap_eV": {"r²SCAN+rVV10": 4.99, "HSE06": 6.16}}, "uniform_reversal": {"by the tetragonal structure": {"motion": "The threefold oxygens go back through their fluorite sites, and the same layers end polar.", "barrier_meV_per_formula_unit": {"r²SCAN+rVV10": 86.3, "r²SCAN": 84.1, "PBEsol": 79.6, "LDA": 82.6, "HSE06": 72.9}, "polarisation_uC_per_cm2": {"r²SCAN+rVV10": 58.0, "r²SCAN": 55.9, "PBEsol": 58.3, "LDA": 60.9}, "reversed_state's_energy_meV_per_formula_unit": {"r²SCAN+rVV10": 0.0, "r²SCAN": 0.0, "PBEsol": 0.0, "LDA": 0.0}, "no_field": "In r²SCAN+rVV10, r²SCAN, PBEsol and LDA the band takes another way, or is too irregular for one.", "r²SCAN+rVV10": {"tetragonal_minimum": "yes", "polarisation_normal_to_the_film_uC_per_cm2": 42.5, "anions'_mean_travel_against_the_cations_A": 0.597, "effective_charge_of_an_anion_over_that_travel_e": -1.96, "images": {"charge_switched_uC_per_cm2": [0.0, 10.8, 22.6, 33.9, 44.3, 52.7, 57.4, 56.5, 56.2, 56.4, 58.2, 60.6, 61.5, 61.1, 59.3, 63.6, 72.4, 82.7, 93.8, 105.3, 116.0], "energy_meV_per_formula_unit": [0.0, 15.7, 42.5, 50.5, 40.5, 31.0, 33.7, 51.5, 75.4, 86.3, 83.3, 86.3, 76.5, 53.0, 34.1, 30.9, 41.1, 50.5, 42.1, 15.6, 0.0], "largest_force_left_eV_per_A": 0.03}}, "top": {"r²SCAN+rVV10": {"a_b_c_A": [5.246, 4.918, 5.093], "angles_deg": [90.0, 87.1, 90.0], "volume_per_cation_site_A3": 32.81, "by_element": {"Hf": {"coordination": 6.3, "bond_A": 2.113, "bader_charge_e": 2.73}, "O": {"coordination": 3.2, "bond_A": 2.113, "bader_charge_e": -1.37}}, "mean_anion_shifts_from_fluorite_A": {"tetragonal_along_a": 0.294, "polar_along_c": -0.012, "antipolar_along_c": -0.067}, "mean_stress_in_the_plane_GPa": -6.2}, "gap_eV": {"r²SCAN+rVV10": 5.33, "HSE06": 6.5}}}, "with the layers changing roles": {"motion": "The spacer layers turn polar as the polar ones turn into spacers. Halfway is the Pbcn structure, or the tetragonal one where the antipolar shift vanishes.", "barrier_meV_per_formula_unit": {"r²SCAN+rVV10": 50.5, "r²SCAN": 34.7, "PBEsol": 45.5, "LDA": 65.4, "HSE06": 20.8}, "HSE06_along_the_band": {"about": "The r²SCAN+rVV10 top is image 3, where the start is 0. HSE06 was run on each inner image whose r²SCAN+rVV10 energy over the start is positive and exceeds 80% of HSE06's at that top, and its highest counts as its top. Its own path wasn't relaxed.", "energy_by_image_meV_per_formula_unit": {"1": 5.6, "2": 20.7, "3": 20.2, "4": 2.6, "5": -11.5, "6": -16.1, "7": -11.2, "8": 2.9, "9": 20.2, "10": 20.8, "11": 5.9}}, "polarisation_uC_per_cm2": {"r²SCAN+rVV10": 58.0, "r²SCAN": 55.9, "PBEsol": 58.3, "LDA": 60.9}, "steepest_slope_as_a_field_there_and_back_MV_per_cm": {"r²SCAN+rVV10": [12.2, 12.2], "r²SCAN": [9.7, 9.7], "PBEsol": [11.3, 11.3], "LDA": [14.5, 14.5]}, "reversed_state's_energy_meV_per_formula_unit": {"r²SCAN+rVV10": 0.0, "r²SCAN": 0.0, "PBEsol": 0.0, "LDA": 0.0}, "antipolar_shift_near_halfway_A": {"r²SCAN+rVV10": 0.28, "r²SCAN": 0.29, "PBEsol": 0.27, "LDA": 0.26}, "r²SCAN+rVV10": {"polarisation_normal_to_the_film_uC_per_cm2": 42.5, "anions'_mean_travel_against_the_cations_A": 0.597, "effective_charge_of_an_anion_over_that_travel_e": -1.96, "images": {"charge_switched_uC_per_cm2": [0.0, 11.2, 22.3, 31.8, 43.1, 51.7, 58.2, 64.6, 73.2, 84.3, 93.6, 104.8, 116.0], "energy_meV_per_formula_unit": [0.0, 16.4, 41.9, 50.6, 41.6, 31.5, 28.7, 31.7, 41.8, 50.5, 42.3, 16.8, 0.0], "largest_force_left_eV_per_A": 0.04}}, "top": {"r²SCAN+rVV10": {"a_b_c_A": [5.384, 4.918, 5.126], "angles_deg": [90.0, 85.3, 90.0], "volume_per_cation_site_A3": 33.82, "by_element": {"Hf": {"coordination": 6.2, "bond_A": 2.096, "bader_charge_e": 2.73}, "O": {"coordination": 3.1, "bond_A": 2.098, "bader_charge_e": -1.36}}, "mean_anion_shifts_from_fluorite_A": {"tetragonal_along_a": 0.403, "polar_along_c": 0.142, "antipolar_along_c": 0.252}, "mean_stress_in_the_plane_GPa": -4.9}, "gap_eV": {"r²SCAN+rVV10": 5.21, "HSE06": 6.39}}}, "across the cation planes": {"motion": "The threefold oxygens go on through a plane of cations, by the Pbcm structure. That moves charge the opposite way to the other two routes.", "barrier_meV_per_formula_unit": {"r²SCAN+rVV10": 145.3, "r²SCAN": 160.2, "PBEsol": 149.1, "LDA": 143.7, "HSE06": 173.3}, "polarisation_uC_per_cm2": {"r²SCAN+rVV10": 66.7, "r²SCAN": 68.1, "PBEsol": 66.5, "LDA": 66.0}, "steepest_slope_as_a_field_there_and_back_MV_per_cm": {"r²SCAN+rVV10": [15.7, 15.8], "r²SCAN": [16.8, 16.8], "PBEsol": [16.2, 16.2], "LDA": [16.2, 16.4]}, "reversed_state's_energy_meV_per_formula_unit": {"r²SCAN+rVV10": 0.0, "r²SCAN": 0.0, "PBEsol": 0.0, "LDA": 0.0}, "r²SCAN+rVV10": {"polarisation_normal_to_the_film_uC_per_cm2": 49.0, "anions'_mean_travel_against_the_cations_A": 0.662, "effective_charge_of_an_anion_over_that_travel_e": -2.03, "images": {"charge_switched_uC_per_cm2": [0.0, 7.8, 18.4, 32.6, 49.1, 66.6, 84.3, 100.8, 115.1, 125.7, 133.4], "energy_meV_per_formula_unit": [0.0, 9.1, 38.1, 83.4, 127.1, 145.3, 126.8, 82.7, 37.5, 8.8, 0.0], "largest_force_left_eV_per_A": 0.04}}, "top": {"r²SCAN+rVV10": {"a_b_c_A": [5.263, 4.918, 4.915], "angles_deg": [90.0, 88.7, 90.0], "volume_per_cation_site_A3": 31.79, "by_element": {"Hf": {"coordination": 6.1, "bond_A": 2.104, "bader_charge_e": 2.72}, "O": {"coordination": 3.1, "bond_A": 2.091, "bader_charge_e": -1.36}}, "mean_anion_shifts_from_fluorite_A": {"tetragonal_along_a": 0.373, "polar_along_c": 0.614, "antipolar_along_c": 0.614}, "mean_stress_in_the_plane_GPa": -5.4}, "gap_eV": {"r²SCAN+rVV10": 4.98, "HSE06": 5.97}}}}, "easiest_uniform_route": {"r²SCAN+rVV10": "with the layers changing roles", "r²SCAN": "with the layers changing roles", "PBEsol": "with the layers changing roles", "LDA": "with the layers changing roles", "HSE06": "with the layers changing roles"}, "lowest_free_path_found": {"search": "PET-MAD relaxed 14 paths, towards 3 reversed states. The one that was kept, by its r²SCAN+rVV10 top, began as the route with the layers changing roles, taken as a moving front. It has 2 high summits in PET-MAD, of which r²SCAN+rVV10 refined 1.", "barrier_meV_per_formula_unit": {"r²SCAN+rVV10": 46.9, "r²SCAN": 31.0, "PBEsol": 42.2, "LDA": 52.1, "HSE06": 16.2}, "note": "Its rows of oxygen are in step at its top, as at a saddle of uniform reversal, though a single atom can lead the motion there. That top is lower than the bands above found.", "PET-MAD": {"deepest_well_on_the_way_under_both_polar_states_meV_per_formula_unit": 9}, "r²SCAN+rVV10": {"barrier_eV_per_cell": 1.5, "rows_of_oxygen_at_the_top": {"under a fifth of the way": 0, "on their way": 8, "over four fifths of the way": 8}}, "top": {"r²SCAN+rVV10": {"a_b_c_A": [5.389, 4.918, 5.126], "angles_deg": [90.0, 85.2, 90.0], "volume_per_cation_site_A3": 33.84, "by_element": {"Hf": {"coordination": 6.2, "bond_A": 2.097, "bader_charge_e": 2.73}, "O": {"coordination": 3.1, "bond_A": 2.098, "bader_charge_e": -1.36}}, "mean_anion_shifts_from_fluorite_A": {"tetragonal_along_a": 0.411, "polar_along_c": -0.158, "antipolar_along_c": 0.267}, "mean_stress_in_the_plane_GPa": -4.9}, "gap_eV": {"r²SCAN+rVV10": 5.17, "HSE06": 6.35}}}, "changes": {"from": "HfO2, as a (101) film at 0% biaxial strain", "the barrier to uniform reversal by the tetragonal structure, in meV per formula unit": {"r²SCAN+rVV10": -1.2, "r²SCAN": -2.3, "PBEsol": -1.9, "LDA": 1.8, "HSE06": -10.3, "methods_agree_on_the_sign": "too close to tell"}, "the barrier to uniform reversal with the layers changing roles, in meV per formula unit": {"r²SCAN+rVV10": -25.4, "r²SCAN": -19.8, "PBEsol": -25.0, "HSE06": -21.9, "methods_agree_on_the_sign": "yes"}, "the barrier to uniform reversal across the cation planes, in meV per formula unit": {"r²SCAN+rVV10": -27.9, "r²SCAN": -26.9, "PBEsol": -26.5, "LDA": -28.7, "HSE06": -27.8, "methods_agree_on_the_sign": "yes"}, "the barrier on the lowest free path found, in meV per formula unit": {"r²SCAN+rVV10": -14.3, "PBEsol": -17.8, "LDA": -7.7, "methods_agree_on_the_sign": "yes", "note": "The two paths lead to different reversed states, by different routes, which the methods can rank differently. The two paths differ in kind, as only one has its rows in step at its top."}, "the polarisation that reverses by the tetragonal structure, in μC/cm²": {"r²SCAN+rVV10": 4.0, "r²SCAN": 3.8, "PBEsol": 3.9, "LDA": 4.1, "methods_agree_on_the_sign": "yes"}, "the polarisation that reverses across the cation planes, in μC/cm²": {"r²SCAN+rVV10": -1.4, "r²SCAN": -1.2, "PBEsol": -1.2, "LDA": -1.4, "methods_agree_on_the_sign": "yes"}}, "r²SCAN+rVV10_structure_at_the_top_with_the_layers_changing_roles": {"cell_A": [[10.763, -0.002, 0.354], [0.0, 9.836, 0.0], [0.51, -0.002, 10.239]], "fractional_positions": {"Hf": "0.0193 0.9957 0.0156; 0.0193 0.9957 0.5156; 0.9808 0.2361 0.2555; 0.9808 0.2361 0.7555; 0.0193 0.4957 0.0156; 0.0193 0.4957 0.5156; 0.9808 0.7361 0.2555; 0.9808 0.7361 0.7555; 0.2307 0.0138 0.2555; 0.2307 0.0138 0.7555; 0.2693 0.2543 0.0155; 0.2693 0.2543 0.5155; 0.2307 0.5138 0.2555; 0.2307 0.5138 0.7555; 0.2693 0.7543 0.0155; 0.2693 0.7543 0.5155; 0.5193 0.9957 0.0156; 0.5193 0.9957 0.5156; 0.4808 0.2361 0.2555; 0.4808 0.2361 0.7555; 0.5193 0.4957 0.0156; 0.5193 0.4957 0.5156; 0.4808 0.7361 0.2555; 0.4808 0.7361 0.7555; 0.7307 0.0138 0.2555; 0.7307 0.0138 0.7555; 0.7693 0.2543 0.0155; 0.7693 0.2543 0.5155; 0.7307 0.5138 0.2555; 0.7307 0.5138 0.7555; 0.7693 0.7543 0.0155; 0.7693 0.7543 0.5155", "O": "0.1405 0.1387 0.1258; 0.0908 0.1269 0.3739; 0.1405 0.1387 0.6258; 0.0908 0.1269 0.8739; 0.0845 0.3951 0.1744; 0.1844 0.3998 0.4235; 0.0845 0.3951 0.6744; 0.1844 0.3998 0.9235; 0.1405 0.6387 0.1258; 0.0908 0.6269 0.3739; 0.1405 0.6387 0.6258; 0.0908 0.6269 0.8739; 0.0845 0.8951 0.1744; 0.1844 0.8998 0.4235; 0.0845 0.8951 0.6744; 0.1844 0.8998 0.9235; 0.3905 0.1113 0.1258; 0.3408 0.1231 0.3739; 0.3905 0.1113 0.6258; 0.3408 0.1231 0.8739; 0.3345 0.3549 0.1745; 0.4344 0.3502 0.4235; 0.3345 0.3549 0.6745; 0.4344 0.3502 0.9235; 0.3905 0.6113 0.1258; 0.3408 0.6231 0.3739; 0.3905 0.6113 0.6258; 0.3408 0.6231 0.8739; 0.3345 0.8549 0.1745; 0.4344 0.8502 0.4235; 0.3345 0.8549 0.6745; 0.4344 0.8502 0.9235; 0.6405 0.1387 0.1258; 0.5908 0.1269 0.3739; 0.6405 0.1387 0.6258; 0.5908 0.1269 0.8739; 0.5845 0.3951 0.1744; 0.6844 0.3998 0.4235; 0.5845 0.3951 0.6744; 0.6844 0.3998 0.9235; 0.6405 0.6387 0.1258; 0.5908 0.6269 0.3739; 0.6405 0.6387 0.6258; 0.5908 0.6269 0.8739; 0.5845 0.8951 0.1744; 0.6844 0.8998 0.4235; 0.5845 0.8951 0.6744; 0.6844 0.8998 0.9235; 0.8905 0.1113 0.1258; 0.8408 0.1231 0.3739; 0.8905 0.1113 0.6258; 0.8408 0.1231 0.8739; 0.8345 0.3549 0.1745; 0.9344 0.3502 0.4235; 0.8345 0.3549 0.6745; 0.9344 0.3502 0.9235; 0.8905 0.6113 0.1258; 0.8408 0.6231 0.3739; 0.8905 0.6113 0.6258; 0.8408 0.6231 0.8739; 0.8345 0.8549 0.1745; 0.9344 0.8502 0.4235; 0.8345 0.8549 0.6745; 0.9344 0.8502 0.9235"}}, "notes_on_the_results": {"doubts": ["On the free path HSE06 has only a point at the r²SCAN+rVV10 top, and is much lower there. Its own top may lie elsewhere on that path and be higher.", "The free path's top lies at 0.70 eV a cell in PET-MAD and 1.50 in r²SCAN+rVV10, where an atom has moved 0.10 Å from the path. So the search is a poor guide here, and it wasn't tested that this saddle still joins the two states."]}, "run_times": ["tighter r²SCAN+rVV10 relaxations of the phases in our DFT code, 6 runs (96 atoms): 50 to 193 s each on 8 vCPUs (AMD EPYC, Intel Xeon).", "one route's r²SCAN+rVV10 relaxations and elastic bands in our DFT code, with starts and steps from PET-MAD, 4 runs (96 atoms): 1,003 to 2,864 s each on 8 vCPUs (AMD EPYC, Intel Xeon).", "a search for paths with PET-MAD, and its r²SCAN+rVV10 saddles in our DFT code, 2 runs (96 atoms): 1,103 to 1,376 s each on 16 vCPUs (Intel Xeon).", "r²SCAN+rVV10 single points in our DFT code, with a search for lower electronic states and Bader charges (96 atoms): 2,825 s on 8 vCPUs (AMD EPYC).", "the phases, bands and saddle relaxed again in r²SCAN, in our DFT code, with steps from PET-MAD (96 atoms): 7,118 s on 8 vCPUs (Intel Xeon).", "tighter r²SCAN relaxations of the phases in our DFT code (96 atoms): 201 s on 8 vCPUs (AMD EPYC).", "r²SCAN single points in our DFT code, with a search for lower electronic states (96 atoms): 1,146 s on 8 vCPUs (AMD EPYC 9755).", "the phases, bands and saddle relaxed again in PBEsol, in our DFT code, with steps from PET-MAD (96 atoms): 1,677 s on 8 vCPUs (Intel Xeon).", "tighter PBEsol relaxations of the phases in our DFT code (96 atoms): 221 s on 8 vCPUs (Intel Xeon).", "PBEsol single points in our DFT code, with a search for lower electronic states (96 atoms): 150 s on 8 vCPUs (AMD EPYC).", "the phases, bands and saddle relaxed again in LDA, in our DFT code, with steps from PET-MAD (96 atoms): 3,205 s on 8 vCPUs (Intel Xeon).", "tighter LDA relaxations of the phases in our DFT code (96 atoms): 180 s on 8 vCPUs (Intel Xeon).", "LDA single points in our DFT code, with a search for lower electronic states (96 atoms): 167 s on 8 vCPUs (AMD EPYC).", "HSE06 single points in our DFT code, with a search for lower electronic states (96 atoms): 7,981 s on 16 vCPUs (Intel Xeon).", "r²SCAN+rVV10 single points in our DFT code, with a search for lower electronic states and Berry phases (96 atoms): 3,032 s on 8 vCPUs (AMD EPYC).", "r²SCAN single points in our DFT code, with a search for lower electronic states and Berry phases (96 atoms): 5,104 s on 8 vCPUs (Intel Xeon).", "PBEsol single points in our DFT code, with a search for lower electronic states and Berry phases (96 atoms): 849 s on 8 vCPUs (Intel Xeon).", "LDA single points in our DFT code, with a search for lower electronic states and Berry phases (96 atoms): 593 s on 8 vCPUs (AMD EPYC).", "HSE06 single points in our DFT code, with a search for lower electronic states (96 atoms): 90 s on one H100."]}